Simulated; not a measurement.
{"series": "A metal's adatom takes a ligand from the terrace and desorbs (the metal and its face: Ta on Ta(110); the element that it takes: Cl; the atoms of that element that it already has: 2; its other ligands, which are O atoms: 0)", "what_changes": "the atoms of that element on the cell's terrace", "about": "These values are gathered from the members' own records, and the series may have further members that aren't given here. A pair of members is compared in the methods that have both. The methods disagree on it if two put it in opposite orders, each by more than any stated margin, and it's otherwise too close to tell if one is within that margin. Signs are counted likewise. A percentage is null where the mean size is within the margin. Agreement between methods doesn't show that they're right.", "quantities": [{"quantity": "the barrier to the ligand's uptake, from the lowest earlier minimum, in eV", "methods_and_checks": ["Plane-wave PAW DFT on slabs in the DFT code, with no zero-point terms. A learned potential proposed the structures, r²SCAN+rVV10 converged them, and any other method is a single point on those. This sort of step hasn't been checked against measurements. In a related check of 14 measured bonds of H, O, Cl and I atoms to metals, r²SCAN+rVV10 overbound by a mean 12% (28% in the four with a halogen), where RPBE erred by 5%. RPBE has no dispersion term, so can put a state that dispersion binds, as it does a large adsorbed molecule, far too high. The methods' agreement is therefore also counted without it. Each member's path starts from just one arrangement. So a difference of several tenths of an eV, or as much as a barrier itself, may only reflect the side from which the ligand comes, or a missed path."], "members": [{"member": "1", "note": "Its own record lists a doubt. It counts from a form of the surface 0.21 eV below the prepared one. The barrier's saddle is that of the approach across the terrace, with the new bond's atoms still 4.5 Å apart. The new bond forms over another saddle than the barrier's, which r²SCAN+rVV10 puts at +0.57 eV from the surface before the step.", "r²SCAN+rVV10": 0.6, "rev-vdW-DF2": 0.61, "RPBE": 0.82}, {"member": "4", "note": "Another ligand's bond also changes on the way, so the path isn't that of this uptake alone. It counts from a form of the surface 0.24 eV below the prepared one."}, {"member": "6", "note": "Its own record lists a doubt. The new bond forms over another saddle than the barrier's, which r²SCAN+rVV10 puts at +0.49 eV from the surface before the step.", "r²SCAN+rVV10": 0.78, "rev-vdW-DF2": 0.69, "RPBE": 0.71}], "agreement": {"margin": 0.03, "all methods but RPBE": {"on_each_member's_sign": {"agree": 2, "disagree": 0}, "on_each_pair's_order": {"agree": 1, "disagree": 0}}, "all methods": {"on_each_member's_sign": {"agree": 2, "disagree": 0}, "on_each_pair's_order": {"agree": 0, "disagree": 1}}, "rev-vdW-DF2 against r²SCAN+rVV10": {"on_each_member's_sign": {"agree": 2, "disagree": 0}, "on_each_pair's_order": {"agree": 1, "disagree": 0}, "mean_difference": -0.04, "mean_absolute_difference_as_percent_of_the_mean_size": 7.2, "mean_absolute_difference_in_changes_between_members_as_percent_of_their_mean_size": 55.6}, "RPBE against r²SCAN+rVV10": {"on_each_member's_sign": {"agree": 2, "disagree": 0}, "on_each_pair's_order": {"agree": 0, "disagree": 1}, "mean_difference": 0.075, "mean_absolute_difference_as_percent_of_the_mean_size": 21.0, "mean_absolute_difference_in_changes_between_members_as_percent_of_their_mean_size": 161.1}}}, {"quantity": "the reaction energy of the ligand's uptake, to the lowest adsorbed product found, in eV", "methods_and_checks": ["Plane-wave PAW DFT on slabs in the DFT code, with no zero-point terms. A learned potential proposed the structures, r²SCAN+rVV10 converged them, and any other method is a single point on those. This sort of step hasn't been checked against measurements. In a related check of 14 measured bonds of H, O, Cl and I atoms to metals, r²SCAN+rVV10 overbound by a mean 12% (28% in the four with a halogen), where RPBE erred by 5%. RPBE has no dispersion term, so can put a state that dispersion binds, as it does a large adsorbed molecule, far too high. The methods' agreement is therefore also counted without it."], "members": [{"member": "1", "note": "Its own record lists a doubt. It counts from a form of the surface 0.21 eV below the prepared one.", "r²SCAN+rVV10": 0.43, "rev-vdW-DF2": 0.47, "RPBE": 0.73}, {"member": "4", "note": "Its own record lists a doubt. It counts from a form of the surface 0.24 eV below the prepared one.", "r²SCAN+rVV10": 0.42, "rev-vdW-DF2": 0.46, "RPBE": 0.73}, {"member": "6", "note": "Its own record lists a doubt.", "r²SCAN+rVV10": 0.34, "rev-vdW-DF2": 0.39, "RPBE": 0.58}], "agreement": {"margin": 0.03, "all methods but RPBE": {"on_each_member's_sign": {"agree": 3, "disagree": 0}, "on_each_pair's_order": {"agree": 2, "disagree": 0, "too_close_to_tell": 1}}, "all methods": {"on_each_member's_sign": {"agree": 3, "disagree": 0}, "on_each_pair's_order": {"agree": 2, "disagree": 0, "too_close_to_tell": 1}}, "rev-vdW-DF2 against r²SCAN+rVV10": {"on_each_member's_sign": {"agree": 3, "disagree": 0}, "on_each_pair's_order": {"agree": 2, "disagree": 0, "too_close_to_tell": 1}, "mean_difference": 0.0433, "mean_absolute_difference_as_percent_of_the_mean_size": 10.9, "mean_absolute_difference_in_changes_between_members_as_percent_of_their_mean_size": 11.1}, "RPBE against r²SCAN+rVV10": {"on_each_member's_sign": {"agree": 3, "disagree": 0}, "on_each_pair's_order": {"agree": 2, "disagree": 0, "too_close_to_tell": 1}, "mean_difference": 0.283, "mean_absolute_difference_as_percent_of_the_mean_size": 71.4, "mean_absolute_difference_in_changes_between_members_as_percent_of_their_mean_size": 77.8}}}, {"quantity": "the desorption energy of the lowest adsorbed product found, in eV", "methods_and_checks": ["Plane-wave PAW DFT on slabs in the DFT code, with no zero-point terms. A learned potential proposed the structures, r²SCAN+rVV10 converged them, and any other method is a single point on those. This sort of step hasn't been checked against measurements. In a related check of 14 measured bonds of H, O, Cl and I atoms to metals, r²SCAN+rVV10 overbound by a mean 12% (28% in the four with a halogen), where RPBE erred by 5%. RPBE has no dispersion term, so can put a state that dispersion binds, as it does a large adsorbed molecule, far too high. The methods' agreement is therefore also counted without it."], "members": [{"member": "1", "note": "Its own record lists a doubt.", "r²SCAN+rVV10": 5.51, "rev-vdW-DF2": 5.08, "RPBE": 3.39}, {"member": "4", "note": "Its own record lists a doubt.", "r²SCAN+rVV10": 5.3, "rev-vdW-DF2": 4.96, "RPBE": 3.13}, {"member": "6", "note": "Its own record lists a doubt.", "r²SCAN+rVV10": 4.82, "rev-vdW-DF2": 4.52, "RPBE": 2.6}], "agreement": {"margin": 0.03, "all methods but RPBE": {"on_each_member's_sign": {"agree": 3, "disagree": 0}, "on_each_pair's_order": {"agree": 3, "disagree": 0}}, "all methods": {"on_each_member's_sign": {"agree": 3, "disagree": 0}, "on_each_pair's_order": {"agree": 3, "disagree": 0}}, "rev-vdW-DF2 against r²SCAN+rVV10": {"on_each_member's_sign": {"agree": 3, "disagree": 0}, "on_each_pair's_order": {"agree": 3, "disagree": 0}, "mean_difference": -0.357, "mean_absolute_difference_as_percent_of_the_mean_size": 6.8, "mean_absolute_difference_in_changes_between_members_as_percent_of_their_mean_size": 18.8}, "RPBE against r²SCAN+rVV10": {"on_each_member's_sign": {"agree": 3, "disagree": 0}, "on_each_pair's_order": {"agree": 3, "disagree": 0}, "mean_difference": -2.17, "mean_absolute_difference_as_percent_of_the_mean_size": 41.7, "mean_absolute_difference_in_changes_between_members_as_percent_of_their_mean_size": 14.5}}}, {"quantity": "the reaction energy, to the product in the gas, in eV", "methods_and_checks": ["Plane-wave PAW DFT on slabs in the DFT code, with no zero-point terms. A learned potential proposed the structures, r²SCAN+rVV10 converged them, and any other method is a single point on those. This sort of step hasn't been checked against measurements. In a related check of 14 measured bonds of H, O, Cl and I atoms to metals, r²SCAN+rVV10 overbound by a mean 12% (28% in the four with a halogen), where RPBE erred by 5%. RPBE has no dispersion term, so can put a state that dispersion binds, as it does a large adsorbed molecule, far too high. The methods' agreement is therefore also counted without it."], "members": [{"member": "1", "note": "Its own record lists a doubt. It counts from a form of the surface 0.21 eV below the prepared one.", "r²SCAN+rVV10": 5.94, "rev-vdW-DF2": 5.55, "RPBE": 4.12}, {"member": "4", "note": "Its own record lists a doubt. It counts from a form of the surface 0.24 eV below the prepared one.", "r²SCAN+rVV10": 5.72, "rev-vdW-DF2": 5.42, "RPBE": 3.86}, {"member": "6", "note": "Its own record lists a doubt.", "r²SCAN+rVV10": 5.16, "rev-vdW-DF2": 4.91, "RPBE": 3.18}], "agreement": {"margin": 0.03, "all methods but RPBE": {"on_each_member's_sign": {"agree": 3, "disagree": 0}, "on_each_pair's_order": {"agree": 3, "disagree": 0}}, "all methods": {"on_each_member's_sign": {"agree": 3, "disagree": 0}, "on_each_pair's_order": {"agree": 3, "disagree": 0}}, "rev-vdW-DF2 against r²SCAN+rVV10": {"on_each_member's_sign": {"agree": 3, "disagree": 0}, "on_each_pair's_order": {"agree": 3, "disagree": 0}, "mean_difference": -0.313, "mean_absolute_difference_as_percent_of_the_mean_size": 5.6, "mean_absolute_difference_in_changes_between_members_as_percent_of_their_mean_size": 17.9}, "RPBE against r²SCAN+rVV10": {"on_each_member's_sign": {"agree": 3, "disagree": 0}, "on_each_pair's_order": {"agree": 3, "disagree": 0}, "mean_difference": -1.89, "mean_absolute_difference_as_percent_of_the_mean_size": 33.7, "mean_absolute_difference_in_changes_between_members_as_percent_of_their_mean_size": 20.5}}}]}